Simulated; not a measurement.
{"subject": "Segregation of Cu to the coincidence interface of Mo(110) with Ru(0001)", "series": ["Guests at the coincidence interface of Mo(110) with Ru(0001), in which the guest changes", "Cu at the interfaces of Mo (bcc), in which the other material or the faces that meet changes"], "method": "Plane-wave PAW r²SCAN, at a cutoff of 450 eV, with no spin–orbit coupling, zero-point energy or entropy. The periodic cell has 154 sites and one guest for every 1.05 nm² of the interface, 9.5 Å from its images. Its size is fixed, and its second interface, whose atoms are held, is 13.3 Å away across the Mo. The learned potential PET-MAD proposed forms at the interface from 33 starts. r²SCAN relaxed 6 of those forms, mostly the likeliest to be lowest. The perfect crystal, in a cell of 128 sites, was searched likewise. The starts had the guest both on sites and in holes, and an atom that it replaces goes to the perfect crystal. A guest beside a vacancy wasn't tried, and a large one may lie lower there. Nor was it tried on the sites of the Ru or inside that, where it may lie lower. Relaxations ran to 0.015 eV/Å, looser than the program's default, on 4 k-points with a Gaussian smearing of 0.25 eV. Each energy is a single point on 24 k-points, at a smearing of 0.15 eV, with a search for lower electronic states, extrapolated to no smearing. In those the program solves a few k-points and interpolates to the rest, which isn't its default, and the search's trials take a coarser mesh. The other cells' meshes are about as dense. The other methods are such single points on r²SCAN's lowest structures, scaled to their own volume of Mo: PBEsol (360 eV, lengths × 0.9932) and RPBE (360 eV, lengths × 1.008). Neighbours are an element's atoms up to 1.25 times as far as its nearest. A segregation energy is a form's energy less that of the guest's lowest form in the perfect crystal, so a negative one means that the interface binds it. Whether the guest would dissolve or precipitate isn't tested.", "known_errors": "In our tests on 6 cases at interfaces, twice the area moved the lowest segregation energy by 0.04 eV on average (8% of the mean size, and at most 0.11 eV), and the change in the work of separation by 0.07 eV on average (8% of the mean size, and at most 0.18 eV). Harder searches on other potentials found a form over 0.05 eV lower, in the bulk or at the interface, in none of 20 random cases, and on the faces in 4 of 20. None of those tests had a compound wire or SiO2. ", "lab_check": "Too few measurements could be compared to pass or fail our segregation energies at interfaces. Against the only one, a loosely measured enthalpy at Al's interface with Al₂O₃, r²SCAN bound the guest too weakly, by 57% of the measured size.", "clean_interface": {"method": "r²SCAN", "surface_cells_of_wire_and_partner": [15, 16], "angle_between_their_shortest_lattice_vectors_deg": 24.7, "wire_strain_percent": 0, "partner_principal_strains_percent": [3.0, 0.9], "wire_thickness_A": 13.3, "partner_thickness_A": 8.6, "wire_atoms_in_a_full_layer": 15, "wire_atoms_added_at_the_interface": 0, "wires_outer_layers": [{"atoms": 15, "spacing_from_the_partners_first_layer_A": 2.27}], "pairs_across_the_interface": {"Mo-Ru": {"shortest_A": 2.43, "within_3.6_A": {"pairs_per_nm2": 51.3, "mean_A": 2.94}}}, "work_of_separation_J_m2": 4.95, "work_of_parting_one_layer_within_the_wire_J_m2": 5.99, "found_by": "learned potentials' searches over translations and the number of the wire's atoms, with the lowest forms relaxed in r²SCAN. The orientation and termination were chosen, and the interface was kept sharp."}, "in_the_perfect_crystal": [{"form": "in place of Mo", "r²SCAN": {"site_without_the_guest": {"neighbours": "14 Mo at a mean 2.91 Å", "Voronoi_volume_A3": 15.6}, "guest_to_neighbours_A": {"Mo": [2.74, 2.75, 2.75, 2.75, 2.75, 2.75, 2.75, 2.75, 3.1, 3.1, 3.1, 3.1, 3.1, 3.1]}, "guest_Voronoi_volume_A3": 15.7, "largest_move_of_the_host_A": 0.05, "guest_Bader_charge_e": -0.36}}], "at_the_interface": [{"form": "in place of Mo, 1.1 Å from the plane", "such_places_per_nm2": 1.9, "r²SCAN": {"site_without_the_guest": {"neighbours": "1 Ru at a mean 2.43 Å and 10 Mo at a mean 2.90 Å", "Voronoi_volume_A3": 15.9}, "guest_to_neighbours_A": {"Ru": [2.53], "Mo": [2.58, 2.59, 2.73, 2.73, 2.76, 2.77, 2.94, 2.94, 3.07, 3.07]}, "guest_Voronoi_volume_A3": 15.5, "largest_move_of_the_host_A": 0.16, "guest_Bader_charge_e": -0.37, "segregation_energy_eV": -0.63}}, {"form": "in place of Mo, 1.1 Å from the plane (the roomiest site)", "such_places_per_nm2": 0.95, "r²SCAN": {"site_without_the_guest": {"neighbours": "1 Ru at a mean 2.43 Å and 10 Mo at a mean 2.90 Å", "Voronoi_volume_A3": 15.9}, "guest_to_neighbours_A": {"Ru": [2.52], "Mo": [2.58, 2.59, 2.73, 2.74, 2.77, 2.77, 2.94, 2.94, 3.04, 3.14]}, "guest_Voronoi_volume_A3": 15.5, "largest_move_of_the_host_A": 0.17, "guest_Bader_charge_e": -0.37, "segregation_energy_eV": -0.52}}, {"form": "in place of Mo, 1.2 Å from the plane", "such_places_per_nm2": 0.95, "r²SCAN": {"site_without_the_guest": {"neighbours": "3 Ru at a mean 2.78 Å and 10 Mo at a mean 2.89 Å", "Voronoi_volume_A3": 15.6}, "guest_to_neighbours_A": {"Ru": [2.59, 2.88, 2.88], "Mo": [2.64, 2.75, 2.76, 2.76, 2.8, 2.81, 2.86, 3.06, 3.06, 3.25]}, "guest_Voronoi_volume_A3": 15.5, "largest_move_of_the_host_A": 0.07, "guest_Bader_charge_e": -0.26, "segregation_energy_eV": -0.33}}, {"form": "in place of Mo, 1.1 Å from the plane", "such_places_per_nm2": 1.9, "r²SCAN": {"site_without_the_guest": {"neighbours": "2 Ru at a mean 2.72 Å and 10 Mo at a mean 2.90 Å", "Voronoi_volume_A3": 15.7}, "guest_to_neighbours_A": {"Ru": [2.55, 3.07], "Mo": [2.6, 2.66, 2.68, 2.74, 2.75, 2.78, 2.95, 3.03, 3.06, 3.2]}, "guest_Voronoi_volume_A3": 15.5, "largest_move_of_the_host_A": 0.08, "guest_Bader_charge_e": -0.32, "segregation_energy_eV": -0.27}}, {"form": "in place of Mo, 1.1 Å from the plane (the tightest site)", "such_places_per_nm2": 1.9, "r²SCAN": {"site_without_the_guest": {"neighbours": "3 Ru at a mean 2.77 Å and 10 Mo at a mean 2.89 Å", "Voronoi_volume_A3": 15.3}, "guest_to_neighbours_A": {"Ru": [2.63, 2.8, 2.87], "Mo": [2.65, 2.67, 2.68, 2.69, 2.73, 2.77, 2.99, 3.11, 3.14, 3.22]}, "guest_Voronoi_volume_A3": 15.1, "largest_move_of_the_host_A": 0.12, "guest_Bader_charge_e": -0.3, "segregation_energy_eV": -0.24}}, {"form": "in place of Mo, 1.1 Å from the plane", "such_places_per_nm2": 1.9, "r²SCAN": {"site_without_the_guest": {"neighbours": "3 Ru at a mean 2.82 Å and 10 Mo at a mean 2.90 Å", "Voronoi_volume_A3": 15.6}, "guest_to_neighbours_A": {"Ru": [2.57, 2.97, 3.05], "Mo": [2.65, 2.66, 2.69, 2.7, 2.72, 2.81, 2.95, 3.11, 3.16, 3.19]}, "guest_Voronoi_volume_A3": 15.5, "largest_move_of_the_host_A": 0.08, "guest_Bader_charge_e": -0.29, "segregation_energy_eV": -0.2}}], "lowest_form": {"segregation_energy_eV": {"r²SCAN": -0.63, "PBEsol": -0.61, "RPBE": -0.58}, "agreement": "The methods agree on the sign. In r²SCAN, PBEsol and RPBE the interface binds the guest. They span 0.05 eV, or 8% of the largest."}, "cohesion": {"method": "The cell is parted between its two materials by 13 Å of vacuum, with a dipole correction, and relaxed. The change in the work of separation is the guest's energy on the faces less that in its lowest form at the interface (Rice and Wang's measure), so a positive one strengthens it and a negative one embrittles it. This is ideal brittle parting, with no plasticity, and it matters only as far as the guest gathers there. r²SCAN relaxed 5 of the potential's forms on the faces. The two materials stay joined at the cell's second interface.", "lab_check": "This sort missed its lab check, of the sign of a guest's effect on adhesion. With the guest in the lowest form that counted on either face, r²SCAN (in some cases r²SCAN+rVV10) had the right sign in 12 of 13 cases where it lowers a measured adhesion, and in 6 of 11 where it raises one (3 of 11 before we found values on oxides' faces unsound, and stopped counting them). With the guest kept on the wire's face those were 9 of 13 and 9 of 11. Most of the measurements are loose, and a bare face can be far more reactive than a real one.", "with_the_guest_on_the_face_of_the_wire": {"form": "in place of Mo, in the outermost plane of the face of Mo", "r²SCAN": {"site_without_the_guest": {"neighbours": "10 Mo at a mean 2.87 Å"}, "guest_to_neighbours_A": {"Mo": [2.65, 2.65, 2.78, 2.78, 2.79, 2.79, 3.0, 3.0, 3.12, 3.12]}, "largest_move_of_the_host_A": 0.07, "guest_Bader_charge_e": -0.42, "change_in_work_function_eV": -0.03, "segregation_energy_eV": -0.85}, "change_in_work_of_separation_eV_per_guest": {"r²SCAN": -0.22, "PBEsol": -0.21, "RPBE": -0.27}, "at_this_coverage": {"r²SCAN": {"J_m2": -0.03, "percent_of_the_clean_work": -0.7}}, "agreement": "The methods agree on the sign. In r²SCAN, PBEsol and RPBE it lowers the work of separation of the interface. They span 0.06 eV, or 22% of the largest."}, "with_the_guest_on_the_face_of_the_other_material": {"form": "added, 1.9 Å beyond the outermost plane of the face of Ru", "r²SCAN": {"guest_to_neighbours_A": {"Ru": [2.49, 2.49, 2.5]}, "largest_move_of_the_host_A": 0.08, "guest_Bader_charge_e": 0.05, "change_in_work_function_eV": -0.24, "segregation_energy_eV": -0.6}, "change_in_work_of_separation_eV_per_guest": {"r²SCAN": 0.03, "PBEsol": 0.07, "RPBE": -0.11}, "at_this_coverage": {"r²SCAN": {"J_m2": 0.0, "percent_of_the_clean_work": 0.1}}, "agreement": "The methods disagree on the sign. In RPBE it lowers the work of this parting, which isn't the easiest. In PBEsol it raises the work of this parting, which isn't the easiest. In r²SCAN the value is within 0.05 eV of zero. They span 0.18 eV, or 164% of the largest."}}, "structure": {"about": "The lowest form at the interface, relaxed in r²SCAN, in Å, from the guest outwards. The interface is normal to z.", "cell": [[-5.457, -7.718, 0.0], [11.824, -2.573, 0.0], [-0.055, -0.078, 21.991]], "atoms": "Cu 0.00 0.00 0.00; Ru 0.32 0.11 2.50; Mo 0.90 1.31 -2.04; Mo -0.93 -1.31 -2.02; Mo 0.97 -2.54 0.26; Mo -2.72 0.01 0.25; Mo -0.93 2.59 0.28; Mo 2.76 -0.04 0.25; Mo 1.78 -1.27 -1.96; Mo -1.80 1.26 -1.96; Mo -1.76 -2.50 0.25; Mo 1.78 2.50 0.22; Ru -2.24 -1.04 2.54; Ru -2.00 1.64 2.45; Ru -0.01 -2.69 2.53; Ru 2.48 -1.50 2.48; Ru 0.53 2.83 2.52; Ru 2.79 1.28 2.48; Mo -0.03 -0.01 -4.22; Mo 3.62 1.28 -1.98; Mo -0.02 -3.85 -1.98; Mo -0.02 3.85 -1.98; Mo -3.65 -1.29 -1.97; Mo -3.62 2.52 0.25; Mo 3.62 -2.58 0.26; Ru -1.27 0.25 4.61; Ru 0.94 -1.35 4.60; Ru 1.22 1.40 4.59; Mo 2.70 -0.01 -4.22; Mo 0.88 -2.58 -4.21; Mo -0.95 2.57 -4.22; Mo -2.77 0.00 -4.21; Mo 2.71 -3.86 -1.98; Mo 4.54 -1.29 -1.97; Ru -4.43 0.61 2.49; Mo -2.74 3.86 -1.97; Mo 2.72 3.86 -2.00; Mo -4.56 1.28 -1.97; Ru -2.51 -3.78 2.39; Mo 4.47 2.58 0.24; Mo -4.51 -2.68 0.23; Mo 1.79 2.57 -4.22; Mo -1.86 -2.58 -4.22; Ru -1.79 4.33 2.55; Ru 2.37 -4.19 2.44; Mo -5.48 -0.04 0.26; Ru -1.55 -2.50 4.66; Mo 5.51 0.08 0.24; Ru 4.95 -0.52 2.53; Ru -1.07 2.95 4.66; Ru 3.43 -0.22 4.62; Ru -4.79 -2.04 2.56; Ru -3.77 -0.84 4.63; Ru -4.32 3.38 2.52; Mo 3.60 -2.57 -4.19; Mo -3.66 2.56 -4.19; Ru -3.56 1.91 4.63; Ru 0.78 -4.08 4.61; Ru 5.39 2.29 2.52; Ru 3.28 -2.93 4.64; Ru 3.74 2.53 4.61; Mo 0.86 1.28 -6.45; Mo -0.96 -1.29 -6.44; Mo 4.52 2.57 -4.21; Ru 0.34 0.12 6.71; Mo -4.58 -2.58 -4.21; Mo 6.35 1.29 -2.00; Mo -6.38 -1.29 -1.97; Mo 1.78 -1.29 -6.44; Mo -1.87 1.28 -6.44; Mo 5.43 0.00 -4.20; Mo -5.49 0.00 -4.21; Ru -4.03 -3.57 4.62; Ru -2.16 -1.04 6.71; Ru -1.97 1.67 6.69; Ru 0.06 -2.67 6.71; Ru 0.53 2.84 6.71; Ru 2.54 -1.52 6.70; Ru -3.35 4.62 4.62; Ru 2.85 1.23 6.67; Ru -6.96 -0.60 2.52; Mo 3.59 1.28 -6.44; Mo -0.05 3.85 -6.44; Mo -0.05 -3.86 -6.44; Mo -3.69 -1.29 -6.44; Ru 5.95 0.85 4.61; Ru -6.05 0.70 4.63; Mo 7.23 2.53 0.21; Mo -7.27 -2.51 0.27; Mo 4.50 -1.29 -6.44; Mo 2.68 -3.86 -6.43; Mo 2.68 3.85 -6.45; Mo -2.78 3.85 -6.44; Mo -4.60 1.28 -6.44; Ru -4.47 0.63 6.68; Ru -2.44 -3.79 6.69; Ru -6.31 -2.03 4.64; Ru -1.76 4.40 6.73; Ru 2.38 -4.21 6.67; Ru 5.04 -0.44 6.68; Ru -4.67 -2.13 6.72; Ru -4.26 3.33 6.71; Mo -0.07 -0.01 -8.66; Mo 7.25 2.57 -4.21; Mo -7.31 -2.57 -4.20; Ru 5.33 2.33 6.71; Ru -1.20 0.21 8.82; Ru 0.88 -1.33 8.80; Ru 1.36 1.46 8.78; Mo 2.67 0.00 -8.67; Mo 0.85 -2.58 -8.66; Mo -0.98 2.56 -8.66; Mo -2.80 -0.01 -8.67; Mo 6.32 1.28 -6.44; Mo -6.41 -1.29 -6.43; Mo 1.75 2.56 -8.67; Mo -1.89 -2.58 -8.67; Ru -1.53 -2.52 8.90; Ru -1.06 2.94 8.90; Ru 3.50 -0.25 8.82; Ru -3.73 -0.73 8.78; Ru -6.96 -0.59 6.72; Mo 3.58 -2.57 -8.65; Ru 0.83 -4.09 8.80; Ru -3.55 1.95 8.86; Mo -3.70 2.57 -8.67; Ru 3.33 -2.89 8.94; Ru 3.82 2.53 8.86; Mo 4.48 2.57 -8.68; Mo -4.62 -2.58 -8.66; Mo 5.40 0.01 -8.67; Mo -5.52 0.00 -8.67; Ru -4.05 -3.56 8.82; Ru -3.33 4.64 8.80; Ru 5.95 0.81 8.77; Ru -6.06 0.72 8.82; Ru -6.20 -2.11 8.80; Mo -0.97 -1.27 -10.87; Mo 0.74 1.22 -10.91; Mo 1.82 -1.29 -10.89; Mo -1.92 1.30 -10.91; Mo -0.07 3.88 -10.87; Mo -0.11 -3.85 -10.88; Mo 3.53 1.27 -10.92; Mo 7.22 2.57 -8.64; Mo -3.75 -1.39 -10.91; Mo -7.34 -2.57 -8.66; Mo 4.49 -1.26 -10.89; Mo 2.62 -3.90 -10.89; Mo 2.67 3.84 -10.91; Mo -2.79 3.83 -10.88; Mo -4.63 1.26 -10.92; Mo 6.35 1.37 -10.88; Mo -6.48 -1.21 -10.89"}, "run_times": ["relaxations with the learned potential PET-MAD, which propose the guest's sites, 3 runs (128 to 154 atoms): 79 to 143 s each on 16 vCPUs (AMD EPYC, Intel Xeon).", "r²SCAN relaxation, 12 runs (128 to 154 atoms): 177 to 1,610 s each on 8 vCPUs (AMD EPYC, Intel Xeon).", "r²SCAN single point, with a search for lower electronic states, in the DFT code, 2 runs (128 to 154 atoms): 340 to 1,393 s each on 16 vCPUs (AMD EPYC).", "r²SCAN single point, with a search for lower electronic states, in the DFT code, 10 runs (128 to 155 atoms): 45 to 109 s each on one H100.", "PBEsol stresses of the perfect crystal, for its lattice, in the DFT code (1 atoms): 5 s on 16 vCPUs (AMD EPYC).", "PBEsol single point, with a search for lower electronic states, in the DFT code, 2 runs (128 atoms): 23 to 25 s each on one H200.", "RPBE stresses of the perfect crystal, for its lattice, in the DFT code (1 atoms): 4 s on 16 vCPUs (AMD EPYC).", "RPBE single point, with a search for lower electronic states, in the DFT code, 5 runs (128 to 155 atoms): 21 to 54 s each on one H100.", "RPBE single point, with a search for lower electronic states, in the DFT code (128 atoms): 15 s on one H200.", "PBEsol single point, with a search for lower electronic states, in the DFT code, 4 runs (154 to 155 atoms): 26 to 43 s each on one H100.", "PBEsol single point, with a search for lower electronic states, in the DFT code (154 atoms): 605 s on 16 vCPUs (Intel Xeon).", "RPBE single point, with a search for lower electronic states, in the DFT code (154 atoms): 1,498 s on 16 vCPUs (Intel Xeon).", "r²SCAN relaxation (154 atoms): 15 s on one H200.", "r²SCAN relaxation, 6 runs (154 to 155 atoms): 16 to 27 s each on one H100.", "r²SCAN single point, with a search for lower electronic states, in the DFT code (154 atoms): 91 s on one H200."]}